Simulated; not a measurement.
{"formula": "CaMn2Bi2", "space_group": "P-3m1", "property": "band gap", "method": {"name": "HSE06, without phonons or spin–orbit coupling", "program": "dft", "known_error": "In our tests on 44 magnetic insulators of 3d metals, HSE06 missed the measured gap, mostly an edge of absorption, by 0.7 eV on average, and was usually too wide."}, "notes": ["Spin–orbit coupling, which is left out, may narrow or close this gap.", "In our tests on 266 insulators with bismuth, it took 0.45 eV off the gap in the median, and up to 1.7.", "HSE06 can hold up moments and open a false gap in a compound that is really a metal, as many with one d electron or a mixed valence are.", "HSE06 with spin–orbit coupling isn't set up here for magnets.", "The remaining notes are on the crystal's structure and ground state.", "The ground state's two gaps alone don't show whether spin–orbit coupling has inverted the bands.", "r²SCAN+rVV10 can choose the wrong magnetic order, or give one to a crystal that really has none."], "values": {"band_gap_eV": 0.9, "gap_type": "indirect", "valence_top_at": "Γ", "conduction_bottom_at": "M", "least_direct_gap_eV": 1.22, "least_direct_gap_at": "Γ", "band_gap_with_spin_orbit_eV": null}, "structure": {"cell": {"a": 4.596, "c": 7.561}, "sites": [["Ca", "1a", 0, 0, 0], ["Mn", "2d", "1/3", "2/3", 0.3834], ["Bi", "2d", "1/3", "2/3", 0.7519]], "relaxed_in": "r²SCAN+rVV10", "starting_structure": "a calculated one from the Materials Project"}, "ground_state": {"method": "r²SCAN+rVV10", "program": "dft", "energy_above_hull_meV_per_atom": 8, "band_gap_eV": 0.46, "band_gap_with_spin_orbit_eV": 0.1, "magnetic_order": "antiferromagnetic"}, "run_times": {"this_property": ["HSE06 single point with band energies (5 atoms, 75 k-points, bands at 4 k-points, spin-polarised): 45 s on 16 vCPUs (AMD EPYC).", "HSE06 single point (5 atoms, 75 k-points, spin-polarised): 15 s on 16 vCPUs (AMD EPYC).", "Together these used 16 vCPU-minutes."]}}